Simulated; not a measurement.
{"series": "the step X–H → bare X + H in a nearby bond, in a cell of charge +1 (X is the site's own atom), at the dangling bonds in a stack of Al₂O₃ on cation-terminated In₀.₅Ga₀.₅As(001)", "what_changes": "the site", "about": "These values are gathered from the members' own records, and the series may have further members that aren't given here. A pair of members is compared in the methods that have both. The methods disagree on it if two put it in opposite orders, each by more than any stated margin, and it's otherwise too close to tell if one is within that margin. Signs are counted likewise. A percentage is null where the mean size is within the margin. Agreement between methods doesn't show that they're right.", "quantities": [{"quantity": "the reverse barrier, in eV", "methods_and_checks": ["Plane-wave PAW DFT, with waves that fade out about a cutoff of 510 eV and end at 561, the one k-point (¼, ¼, ¼) and 0.01 eV of Gaussian smearing. A learned potential proposed each route, and r²SCAN and HSE06 each relaxed its ends and its elastic band, unless a member's note says otherwise. The other hybrids are single points on HSE06's path, and the other functionals on r²SCAN's. Each member has its own lowest route, so the partner atoms can differ, as well as what the series changes. A route has a start and an end. Each is this route's own local minimum, with the reactants or the products side by side, and their lowest form can lie well under it. Against 10 measured activation energies of H₂'s reaction with dangling bonds and of the H's loss, with zero-point terms, HSE06 was 0.35 eV off on average (16% of their size). That missed our marks, but beat predicting no change between like cases. The others' mean misses were: HISS 0.36 eV (17%), r²SCAN 0.39 eV (18%). At the Si and Ge of a channel, its barriers counted from H₂ in the gas were on average 0.33 eV too low (21%), and its energies to free an H atom 0.48 eV too high (18%). Some of the measured barriers count from H₂ dissolved in the oxide, which could move that first error by 0.1 eV (6%) either way. Those are all in Si, SiGe, SiC or SiO₂, and no other material's, passivant's or step's energy was checked. For Al₂O₃ on cation-terminated In₀.₅Ga₀.₅As(001), the HSE06 barrier for holes from In₀.₅Ga₀.₅As into amorphous Al₂O₃, as a mean over its interfaces, is 0.50 eV (19%) under one laboratory's measurement. For Al₂O₃ on cation-terminated In₀.₅Ga₀.₅As(001), the HSE06 barrier for electrons from the valence edge of In₀.₅Ga₀.₅As into amorphous Al₂O₃, as a mean over its interfaces, is 0.08 eV (2%) under the median of 2 laboratories' measurements. On Al₂O₃ on cation-terminated In₀.₅Ga₀.₅As(001): The disorder of so small a cell leaves a built-in field of about 0.5 V/nm in the film, in HSE06, which shifts its levels with depth."], "members": [{"member": "a dangling bond on Ga, backed by two As and one O, at H114, 0.5 Å into the In₀.₅Ga₀.₅As from interface 1, the upper cation-terminated (001) face of In₀.₅Ga₀.₅As under Al₂O₃", "note": "In HSE06 and r²SCAN H263 ends on As94 alone, and not midway in a bond. In HSE06 and r²SCAN the top still has the end's bonds unstretched. They change between other images, where a top of their own wasn't climbed, and could be higher.", "HSE06": 0.97, "HISS": 1.06, "r²SCAN": 0.95}, {"member": "a dangling bond on Ga, backed by two As and one O, at H122, 0.5 Å into the In₀.₅Ga₀.₅As from interface 2, the lower cation-terminated (001) face of In₀.₅Ga₀.₅As under Al₂O₃", "note": "In HSE06 and r²SCAN H263 ends on As10 alone, and not midway in a bond. In HSE06 the program warned that an end may lie above its minimum, which would make the barrier from it too low. In HSE06 the path dips at least 0.06 eV under its start on that side of the top, so the barrier from that dip is higher. In r²SCAN another route's end, with the products placed otherwise, lies 0.41 eV under this one's, so the barrier from there is that much higher.", "HSE06": 0.22, "HISS": 0.31, "r²SCAN": 0.22}], "agreement": {"margin": 0.05, "all methods": {"on_each_member's_sign": {"agree": 2, "disagree": 0}, "on_each_pair's_order": {"agree": 1, "disagree": 0}}, "HISS against HSE06": {"on_each_member's_sign": {"agree": 2, "disagree": 0}, "on_each_pair's_order": {"agree": 1, "disagree": 0}, "mean_difference": 0.09, "mean_absolute_difference_as_percent_of_the_mean_size": 15.1, "mean_absolute_difference_in_changes_between_members_as_percent_of_their_mean_size": 0.0}, "r²SCAN against HSE06": {"on_each_member's_sign": {"agree": 2, "disagree": 0}, "on_each_pair's_order": {"agree": 1, "disagree": 0}, "mean_difference": -0.01, "mean_absolute_difference_as_percent_of_the_mean_size": 1.7, "mean_absolute_difference_in_changes_between_members_as_percent_of_their_mean_size": 2.7}}}, {"quantity": "the top's height over the separated reactants, with the site neutral, any molecule in the gas and any carrier at the band edge of In₀.₅Ga₀.₅As, in eV", "methods_and_checks": ["Plane-wave PAW DFT, with waves that fade out about a cutoff of 510 eV and end at 561, the one k-point (¼, ¼, ¼) and 0.01 eV of Gaussian smearing. A learned potential proposed each route, and r²SCAN and HSE06 each relaxed its ends and its elastic band, unless a member's note says otherwise. The other hybrids are single points on HSE06's path, and the other functionals on r²SCAN's. Each member has its own lowest route, so the partner atoms can differ, as well as what the series changes. A route has a start and an end. Each is this route's own local minimum, with the reactants or the products side by side, and their lowest form can lie well under it. Against 10 measured activation energies of H₂'s reaction with dangling bonds and of the H's loss, with zero-point terms, HSE06 was 0.35 eV off on average (16% of their size). That missed our marks, but beat predicting no change between like cases. The others' mean misses were: HISS 0.36 eV (17%), r²SCAN 0.39 eV (18%). At the Si and Ge of a channel, its barriers counted from H₂ in the gas were on average 0.33 eV too low (21%), and its energies to free an H atom 0.48 eV too high (18%). Some of the measured barriers count from H₂ dissolved in the oxide, which could move that first error by 0.1 eV (6%) either way. Those are all in Si, SiGe, SiC or SiO₂, and no other material's, passivant's or step's energy was checked. For Al₂O₃ on cation-terminated In₀.₅Ga₀.₅As(001), the HSE06 barrier for holes from In₀.₅Ga₀.₅As into amorphous Al₂O₃, as a mean over its interfaces, is 0.50 eV (19%) under one laboratory's measurement. For Al₂O₃ on cation-terminated In₀.₅Ga₀.₅As(001), the HSE06 barrier for electrons from the valence edge of In₀.₅Ga₀.₅As into amorphous Al₂O₃, as a mean over its interfaces, is 0.08 eV (2%) under the median of 2 laboratories' measurements. On Al₂O₃ on cation-terminated In₀.₅Ga₀.₅As(001): The disorder of so small a cell leaves a built-in field of about 0.5 V/nm in the film, in HSE06, which shifts its levels with depth."], "members": [{"member": "a dangling bond on Ga, backed by two As and one O, at H114, 0.5 Å into the In₀.₅Ga₀.₅As from interface 1, the upper cation-terminated (001) face of In₀.₅Ga₀.₅As under Al₂O₃", "note": "In HSE06 and r²SCAN H263 ends on As94 alone, and not midway in a bond. In HSE06 and r²SCAN the top still has the end's bonds unstretched. They change between other images, where a top of their own wasn't climbed, and could be higher.", "HSE06": 1.52, "HISS": 1.56, "r²SCAN": 1.68}, {"member": "a dangling bond on Ga, backed by two As and one O, at H122, 0.5 Å into the In₀.₅Ga₀.₅As from interface 2, the lower cation-terminated (001) face of In₀.₅Ga₀.₅As under Al₂O₃", "note": "In HSE06 and r²SCAN H263 ends on As10 alone, and not midway in a bond. In HSE06 the program warned that an end may lie above its minimum, which would make the barrier from it too low. In HSE06 the path dips at least 0.06 eV under its start on that side of the top, so the barrier from that dip is higher. In r²SCAN another route's end, with the products placed otherwise, lies 0.41 eV under this one's, so the barrier from there is that much higher.", "HSE06": 1.05, "HISS": 1.1, "r²SCAN": 1.26}], "agreement": {"margin": 0.05, "all methods": {"on_each_member's_sign": {"agree": 2, "disagree": 0}, "on_each_pair's_order": {"agree": 1, "disagree": 0}}, "HISS against HSE06": {"on_each_member's_sign": {"agree": 2, "disagree": 0}, "on_each_pair's_order": {"agree": 1, "disagree": 0}, "mean_difference": 0.045, "mean_absolute_difference_as_percent_of_the_mean_size": 3.5, "mean_absolute_difference_in_changes_between_members_as_percent_of_their_mean_size": 2.1}, "r²SCAN against HSE06": {"on_each_member's_sign": {"agree": 2, "disagree": 0}, "on_each_pair's_order": {"agree": 1, "disagree": 0}, "mean_difference": 0.185, "mean_absolute_difference_as_percent_of_the_mean_size": 14.4, "mean_absolute_difference_in_changes_between_members_as_percent_of_their_mean_size": 10.6}}}]}